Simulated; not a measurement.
{"material": "amorphous SiO₂/largely crystalline HfO₂ with an oxide layer of 75% Zr and 25% Mg", "family": "dipole layers between amorphous silica and largely crystalline hafnia", "design": {"dopant": "Mg", "codopant": "Zr", "share": 75}, "added_cations_1e14_per_cm2": {"Mg": 1.81, "Zr": 5.44}, "method": "Learned potentials made this structure. NEP89 quenched the two films, and PET-MAD relaxed them, and then, with every mass set to 25 u, melted the middle of the stack at 5000 K, held it at 3200 K for 4.5 ps, cooled it to 1400 K in 9 ps and then to 100 K, and relaxed it. r²SCAN at 500 eV (PAW, Γ point, dipole correction) then relaxed it for up to 12 steps, towards 0.12 eV/Å. Atoms tagged 0 stayed where the potentials put them, and those tagged 2 moved as one body. The undoped stacks' and crystalline oxides' values were calculated beforehand in the DFT code, with the same PAW files. A threshold shift is the vacuum step of a blank, which is the same stack with a layer of HfO₂, less this stack's.", "check_against_measurements": "This method missed its check: for six elements, differences between mean shifts were 0.32 V off, where 0.25 was allowed and predicting no change gives 0.44. That supports a large change's direction, and not its size. The other quantities are unchecked. No measured shift was compared for Zr.", "limits": "There is no silicon channel, gate metal or fixed charge, and the layer was put at the interface by hand. The potentials have no explicit long-range electrostatics. PET-MAD's energies favour large dipoles more than r²SCAN's do, so it probably exaggerates differences between layers. The slab's free faces can set its gap. The melt's height is fixed by an assumed volume for each oxide, which the added thickness mostly repeats.", "note": "This is one small glass. Its step scatters from glass to glass by 0.6 to 1.2 V, depending on the layer, so only the mean of many is a prediction. A state's shares are as the DFT code divides it among the atoms, and another division would give other shares.", "zero_of_the_shifts": "The blank only adds HfO₂ to HfO₂, which should shift nothing, yet its vacuum step lies 0.26 ± 0.05 V from that of the stack with no layer, for an unknown cause. So the zero of these shifts is unsure by about that much, and those from the blank were mostly more negative than the measured ones. This layer's mean shift is negative from the blank and positive from the stack with no layer, so the calculation doesn't show which way it moves a threshold.", "threshold_shift_of_all_cells_V": {"mean": -0.092, "standard_error": 0.061, "cells": 128, "mean_from_the_stack_with_no_layer": 0.173}, "r2SCAN": {"vacuum_step_hafnia_less_silica_eV": -1.825, "slab_gap_eV": 4.366, "highest_filled_state_shares": {"O": 0.94, "Si": 0.0, "Hf": 0.05, "Zr": 0.01, "Mg": 0.0}, "lowest_empty_state_shares": {"O": 0.39, "Si": 0.0, "Hf": 0.6, "Zr": 0.01, "Mg": 0.0}, "threshold_shift_V": 0.0, "largest_force_left_eV_per_angstrom": 0.129, "dopants": {"Mg": {"effective_coordination_number": 4.81, "oxygen_bond_angstrom": 2.063, "share_of_its_oxygens_on_Si": 0.0, "share_of_its_oxygens_on_Hf": 0.91}, "Zr": {"effective_coordination_number": 4.81, "oxygen_bond_angstrom": 2.045, "share_of_its_oxygens_on_Si": 0.48, "share_of_its_oxygens_on_Hf": 0.56}}, "Si_O_Si_bridges": 41, "oxygens_on_one_Si": 14, "O_O_bonds": 0}, "structure_from_the_learned_potentials": {"cell_angstrom": [10.5, 10.5, 28.0], "elements": "O Si O O O O O O Si Si O O O Si O O O Si O O Si O O O Si Si O Si Si Si Si O O O O O O Si Si O Si O Si O O O O O Si Si O O O Si O O O Si O O Si O Si O O Si Si O O O O O Hf O O O Hf O O O O O O O O O Hf O Hf O O O O O O O Hf O O O O O Hf O Hf O O O Hf O Hf Hf Hf O O O Hf O Hf Hf O O O Hf Hf O Hf O Hf O O Hf O O O Hf O Hf Hf Hf O Hf O O Zr O Zr O Mg Zr Zr O Zr O O O O O O O O O O Zr Mg O", "tags": "1100001100011111010100011011000110001000100101011100010010010101011010002121112222112222121221221112211112122222121211112112212221221111121221111111111111111111111111", "positions_angstrom": [[10.182, 4.011, 11.879], [0.799, 1.124, 9.097], [7.84, 9.416, 5.47], [8.157, 5.403, 7.259], [1.144, 0.239, 5.716], [3.814, 4.537, 5.457], [6.564, 9.196, 10.514], [6.536, 0.96, 9.566], [5.002, 1.686, 5.992], [2.759, 5.348, 6.42], [5.724, 2.92, 5.246], [6.438, 5.546, 18.748], [4.267, 9.899, 9.456], [2.96, 9.663, 10.367], [8.9, 6.312, 12.074], [6.442, 10.343, 13.224], [7.448, 3.324, 8.767], [9.815, 5.358, 11.083], [1.737, 1.59, 7.838], [3.306, 9.807, 11.941], [8.158, 5.497, 5.631], [0.932, 2.723, 5.518], [3.029, 6.828, 5.838], [9.155, 5.021, 9.648], [0.812, 7.81, 10.792], [9.995, 9.21, 8.522], [10.074, 8.492, 9.961], [10.497, 2.426, 11.771], [6.322, 9.556, 6.036], [4.019, 7.942, 6.454], [8.679, 4.283, 8.309], [5.421, 5.739, 9.744], [0.66, 6.209, 10.761], [1.177, 5.092, 6.318], [6.14, 9.698, 7.654], [0.122, 8.522, 5.473], [0.721, 8.324, 12.339], [4.744, 5.787, 8.316], [5.435, 4.437, 5.701], [9.903, 0.354, 8.571], [3.75, 5.322, 13.04], [5.652, 0.36, 5.375], [0.051, 3.935, 6.096], [4.001, 4.707, 11.588], [9.838, 3.474, 7.491], [5.136, 3.133, 9.876], [8.956, 8.503, 7.509], [1.785, 0.164, 9.979], [0.815, 2.092, 14.447], [6.161, 2.365, 8.888], [4.578, 7.365, 7.89], [5.369, 8.294, 5.622], [9.338, 4.465, 5.142], [6.855, 9.122, 12.12], [8.583, 6.984, 5.231], [2.973, 9.179, 6.363], [0.355, 2.233, 10.192], [1.333, 9.26, 6.32], [5.412, 1.902, 7.537], [1.197, 2.023, 12.846], [9.041, 8.372, 5.888], [8.459, 9.167, 12.474], [1.845, 1.586, 6.219], [6.211, 7.717, 12.579], [5.596, 4.886, 7.263], [5.369, 4.463, 10.768], [5.887, 10.008, 9.257], [3.397, 1.702, 5.809], [3.21, 6.831, 13.057], [3.217, 5.222, 8.002], [0.969, 8.95, 7.877], [6.674, 5.241, 5.002], [6.385, 7.622, 22.572], [1.14, 8.771, 14.804], [10.341, 5.884, 22.945], [6.437, 2.287, 18.485], [8.511, 0.437, 13.739], [6.423, 0.065, 16.92], [2.283, 9.38, 22.992], [5.088, 9.371, 22.941], [2.601, 4.124, 21.168], [10.382, 4.135, 20.982], [1.977, 2.233, 15.607], [9.067, 0.651, 17.306], [2.283, 5.874, 22.986], [7.857, 0.625, 21.181], [6.383, 0.623, 22.568], [7.529, 9.376, 22.998], [10.347, 4.263, 18.745], [10.388, 0.626, 20.985], [1.112, 2.512, 18.721], [10.333, 2.387, 22.936], [2.607, 0.625, 21.177], [4.692, 2.172, 14.984], [5.138, 7.616, 20.983], [7.86, 7.629, 21.187], [2.65, 6.158, 17.8], [3.946, 2.173, 19.333], [6.559, 9.321, 19.192], [5.131, 4.121, 20.976], [2.277, 2.379, 22.987], [1.309, 0.156, 17.623], [7.86, 9.28, 17.662], [9.381, 9.425, 19.332], [10.314, 0.882, 18.926], [10.39, 7.641, 20.992], [9.16, 2.456, 19.349], [7.854, 4.131, 21.175], [3.721, 5.874, 21.459], [7.524, 2.376, 22.987], [8.972, 5.879, 21.471], [1.134, 4.128, 22.565], [5.266, 3.965, 18.853], [5.136, 0.618, 20.98], [10.445, 3.418, 14.663], [5.086, 5.867, 22.937], [5.554, 7.408, 18.844], [3.958, 0.514, 17.21], [10.471, 7.49, 18.923], [4.545, 4.079, 15.475], [5.082, 2.374, 22.934], [1.02, 4.814, 17.119], [4.151, 7.607, 17.506], [1.139, 7.629, 22.575], [1.134, 0.628, 22.57], [3.811, 3.732, 17.402], [3.723, 9.375, 21.464], [7.529, 5.872, 22.996], [8.967, 2.38, 21.462], [3.982, 5.755, 19.318], [10.339, 9.387, 22.956], [3.718, 2.375, 21.457], [3.93, 9.491, 19.384], [5.196, 5.286, 13.908], [3.944, 9.574, 14.741], [7.742, 2.423, 16.916], [8.9, 9.297, 15.004], [6.379, 4.124, 22.564], [2.646, 2.017, 17.518], [8.976, 9.38, 21.476], [2.608, 7.627, 21.18], [5.268, 0.456, 18.836], [9.591, 8.186, 17.178], [9.165, 5.96, 19.209], [0.136, 9.659, 16.16], [7.487, 1.577, 15.063], [1.278, 4.849, 15.116], [6.342, 4.076, 16.433], [7.623, 5.665, 17.053], [9.629, 7.697, 13.747], [2.694, 8.672, 13.45], [2.294, 8.172, 10.209], [7.019, 5.999, 13.051], [6.664, 4.511, 11.696], [1.192, 5.872, 19.278], [3.143, 5.617, 15.911], [9.226, 1.544, 12.273], [0.375, 6.33, 14.357], [8.111, 6.504, 14.604], [1.577, 7.921, 17.724], [10.399, 0.78, 14.768], [6.985, 7.555, 17.332], [8.876, 4.022, 17.248], [5.379, 0.382, 15.12], [3.021, 9.257, 17.66], [2.882, 4.247, 13.872]]}, "structure_after_r2SCAN": {"cell_angstrom": [10.5, 10.5, 28.0], "elements": "O Si O O O O O O Si Si O O O Si O O O Si O O Si O O O Si Si O Si Si Si Si O O O O O O Si Si O Si O Si O O O O O Si Si O O O Si O O O Si O O Si O Si O O Si Si O O O O O Hf O O O Hf O O O O O O O O O Hf O Hf O O O O O O O Hf O O O O O Hf O Hf O O O Hf O Hf Hf Hf O O O Hf O Hf Hf O O O Hf Hf O Hf O Hf O O Hf O O O Hf O Hf Hf Hf O Hf O O Zr O Zr O Mg Zr Zr O Zr O O O O O O O O O O Zr Mg O", "tags": "1100001100011111010100011011000110001000100101011100010010010101011010002121112222112222121221221112211112122222121211112112212221221111121221111111111111111111111111", "positions_angstrom": [[10.167, 4.034, 11.864], [0.787, 1.138, 9.091], [7.84, 9.416, 5.47], [8.157, 5.403, 7.259], [1.144, 0.239, 5.716], [3.814, 4.537, 5.457], [6.453, 9.113, 10.427], [6.542, 0.938, 9.57], [5.002, 1.686, 5.992], [2.759, 5.348, 6.42], [5.724, 2.92, 5.246], [6.279, 5.291, 18.87], [4.213, 9.98, 9.439], [2.94, 9.72, 10.41], [8.752, 6.26, 11.949], [6.41, 10.319, 13.082], [7.448, 3.324, 8.767], [9.797, 5.368, 11.048], [1.737, 1.59, 7.838], [3.305, 9.848, 11.98], [8.158, 5.497, 5.631], [0.932, 2.723, 5.518], [3.029, 6.828, 5.838], [9.2, 5.042, 9.604], [0.801, 7.879, 10.863], [9.995, 9.21, 8.522], [10.077, 8.514, 9.974], [10.434, 2.437, 11.707], [6.322, 9.556, 6.036], [4.019, 7.942, 6.454], [8.679, 4.283, 8.309], [5.394, 5.693, 9.757], [0.628, 6.267, 10.86], [1.177, 5.092, 6.318], [6.14, 9.698, 7.654], [0.122, 8.522, 5.473], [0.682, 8.387, 12.416], [4.744, 5.787, 8.316], [5.435, 4.437, 5.701], [9.903, 0.354, 8.571], [3.613, 5.209, 12.998], [5.652, 0.36, 5.375], [0.051, 3.935, 6.096], [3.923, 4.628, 11.544], [9.838, 3.474, 7.491], [5.083, 3.078, 9.824], [8.956, 8.503, 7.509], [1.74, 0.22, 10.014], [0.758, 2.028, 14.351], [6.171, 2.344, 8.882], [4.578, 7.365, 7.89], [5.369, 8.294, 5.622], [9.338, 4.465, 5.142], [6.774, 9.07, 12.017], [8.583, 6.984, 5.231], [2.973, 9.179, 6.363], [0.297, 2.281, 10.128], [1.333, 9.26, 6.32], [5.412, 1.902, 7.537], [1.122, 1.97, 12.75], [9.041, 8.372, 5.888], [8.388, 9.142, 12.292], [1.845, 1.586, 6.219], [6.164, 7.655, 12.516], [5.596, 4.886, 7.263], [5.294, 4.383, 10.73], [5.827, 10.018, 9.228], [3.397, 1.702, 5.809], [3.087, 6.714, 13.014], [3.217, 5.222, 8.002], [0.969, 8.95, 7.877], [6.674, 5.241, 5.002], [6.206, 7.31, 22.453], [1.743, 9.021, 15.182], [10.162, 5.572, 22.826], [6.294, 1.978, 18.47], [8.468, 0.371, 13.575], [6.404, -0.148, 16.84], [2.104, 9.068, 22.873], [4.909, 9.059, 22.822], [2.423, 3.812, 21.049], [10.204, 3.824, 20.863], [1.902, 1.99, 15.512], [9.007, 0.386, 17.2], [2.105, 5.562, 22.867], [7.679, 0.314, 21.062], [6.205, 0.311, 22.449], [7.351, 9.064, 22.879], [10.253, 3.982, 18.626], [10.21, 0.315, 20.866], [0.966, 2.271, 18.57], [10.155, 2.075, 22.817], [2.429, 0.313, 21.058], [4.594, 2.042, 14.882], [4.96, 7.305, 20.864], [7.682, 7.318, 21.068], [2.513, 5.878, 17.759], [3.783, 1.868, 19.197], [6.43, 9.057, 19.092], [4.952, 3.81, 20.857], [2.099, 2.067, 22.868], [1.219, -0.078, 17.583], [7.775, 8.997, 17.58], [9.23, 9.122, 19.236], [10.222, 0.601, 18.836], [10.212, 7.329, 20.873], [9.004, 2.133, 19.224], [7.676, 3.819, 21.056], [3.543, 5.562, 21.34], [7.346, 2.064, 22.868], [8.794, 5.568, 21.352], [0.955, 3.816, 22.446], [5.117, 3.688, 18.71], [4.958, 0.306, 20.862], [10.432, 3.387, 14.581], [4.908, 5.555, 22.818], [5.415, 7.161, 18.768], [3.894, 0.249, 17.026], [10.341, 7.222, 18.793], [4.408, 3.904, 15.455], [4.904, 2.063, 22.815], [0.792, 4.728, 16.977], [4.072, 7.278, 17.382], [0.961, 7.318, 22.456], [0.956, 0.316, 22.451], [3.567, 3.522, 17.322], [3.545, 9.063, 21.345], [7.351, 5.561, 22.877], [8.789, 2.068, 21.343], [3.826, 5.458, 19.233], [10.161, 9.076, 22.837], [3.539, 2.064, 21.338], [3.785, 9.179, 19.216], [5.052, 5.148, 13.886], [4.324, 9.224, 14.564], [7.658, 2.071, 16.958], [8.944, 9.165, 14.761], [6.201, 3.812, 22.445], [2.531, 1.716, 17.403], [8.798, 9.068, 21.357], [2.43, 7.315, 21.061], [5.118, 0.153, 18.727], [9.582, 8.068, 17.03], [8.999, 5.682, 19.005], [0.089, 9.565, 15.994], [7.423, 1.397, 15.017], [1.131, 4.927, 15.001], [6.09, 3.863, 16.604], [7.573, 5.336, 17.372], [9.402, 7.548, 13.541], [2.776, 8.615, 13.468], [2.275, 8.222, 10.271], [6.829, 5.878, 12.991], [6.583, 4.358, 11.676], [1.03, 5.548, 19.23], [2.985, 5.446, 15.828], [9.134, 1.586, 12.181], [0.35, 6.63, 14.482], [8.019, 6.348, 14.44], [1.526, 7.638, 17.815], [10.305, 0.722, 14.638], [6.953, 7.24, 17.328], [8.747, 3.692, 17.175], [5.404, 0.275, 15.024], [2.927, 8.95, 17.334], [2.69, 4.146, 13.781]]}, "run_times": ["melt and quench of 2 cells with the learned potential PET-MAD, 64 runs (166 atoms): 2,265 to 5,915 s each on 4 vCPUs (AMD EPYC, Intel Xeon).", "r²SCAN relaxation, 128 runs (166 atoms): 116 to 1,186 s each on 16 vCPUs (AMD EPYC, Intel Xeon).", "HSE06 single point, 4 runs (166 atoms): 663 to 795 s each on 16 vCPUs (AMD EPYC, Intel Xeon)."]}